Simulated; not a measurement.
{"formula": "MgIrGa4", "space_group": "C2/m", "property": "Bader charges", "method": {"name": "r²SCAN, with Bader's analysis of the density", "program": "our DFT code", "known_error": "In our tests on over 100 crystals, our DFT code's and VASP's mean charges of an element differed by 0.01 e in the median, and by about 0.3 e at most, in perchlorates, where our DFT code's match a calculation with all the electrons."}, "notes": ["Sites are numbered by element in the order of the structure's list, and are given only where an element's atoms differ by 0.05 e or more.", "A Bader charge is not an oxidation state: in a salt it's usually smaller, and in an alloy it also counts how the atoms share the space.", "Our own script averages the atoms' charges, and gives any maximum of the density on a bond between two like atoms of a non-metal or metalloid to those atoms.", "Electrons between the atoms, as in an electride, count as an atom's unless the density has a maximum there.", "The values leave out spin–orbit coupling."], "structure": {"cell": {"a": 12.779, "b": 4.33, "c": 7.492, "beta": 100.84}, "sites": [["Mg", "4i", 0.1454, 0, 0.7318], ["Ir", "2a", 0, 0, 0], ["Ir", "2d", 0, 0.5, 0.5], ["Ga", "4i", 0.0747, 0, 0.3481], ["Ga", "4i", 0.2087, 0, 0.0926], ["Ga", "4i", 0.2959, 0, 0.4568], ["Ga", "4i", 0.4679, 0, 0.1538]], "relaxed_in": "r²SCAN", "starting_structure": "a calculated one from the Alexandria database"}, "values": {"mean_charges_e": {"Mg": 1.6, "Ir": -1.63, "Ga": 0.01}, "charges_of_unlike_sites_e": {"Ga1": 0.34, "Ga2": -0.35, "Ga3": -0.34, "Ga4": 0.38}, "mean_basin_volumes_Å3": {"Mg": 6.0, "Ir": 23.9, "Ga": 18.0}}, "ground_state": {"method": "r²SCAN", "program": "our DFT code", "energy_above_hull_meV_per_atom": 89, "magnetic_order": "none"}, "run_times": {"this_property": ["Our DFT code, r²SCAN single point with Bader charges (12 atoms, 480 k-points): 28 s on 16 vCPUs (Intel Xeon)."]}}